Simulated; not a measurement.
{"material": "amorphous SiO₂/largely crystalline HfO₂ with an oxide layer of 75% Zr and 25% Ga", "family": "dipole layers between amorphous silica and largely crystalline hafnia", "design": {"dopant": "Ga", "codopant": "Zr", "share": 75}, "added_cations_1e14_per_cm2": {"Ga": 1.81, "Zr": 5.44}, "method": "Learned potentials made this structure. NEP89 quenched the two films, and PET-MAD relaxed them, and then, with every mass set to 25 u, melted the middle of the stack at 5000 K, held it at 3200 K for 4.5 ps, cooled it to 1400 K in 9 ps and then to 100 K, and relaxed it. r²SCAN at 500 eV (PAW, Γ point, dipole correction) then relaxed it for up to 12 steps, towards 0.12 eV/Å. Atoms tagged 0 stayed where the potentials put them, and those tagged 2 moved as one body. The undoped stacks' and crystalline oxides' values were calculated beforehand in the DFT code, with the same PAW files. A threshold shift is the vacuum step of a blank, which is the same stack with a layer of HfO₂, less this stack's.", "check_against_measurements": "This method missed its check: for six elements, differences between mean shifts were 0.32 V off, where 0.25 was allowed and predicting no change gives 0.44. That supports a large change's direction, and not its size. The other quantities are unchecked. No measured shift was compared for Ga. No measured shift was compared for Zr.", "limits": "There is no silicon channel, gate metal or fixed charge, and the layer was put at the interface by hand. The potentials have no explicit long-range electrostatics. PET-MAD's energies favour large dipoles more than r²SCAN's do, so it probably exaggerates differences between layers. The slab's free faces can set its gap. The melt's height is fixed by an assumed volume for each oxide, which the added thickness mostly repeats.", "note": "This is one small glass. Its step scatters from glass to glass by 0.6 to 1.2 V, depending on the layer, so only the mean of many is a prediction. A state's shares are as the DFT code divides it among the atoms, and another division would give other shares.", "zero_of_the_shifts": "The blank only adds HfO₂ to HfO₂, which should shift nothing, yet its vacuum step lies 0.26 ± 0.05 V from that of the stack with no layer, for an unknown cause. So the zero of these shifts is unsure by about that much, and those from the blank were mostly more negative than the measured ones. This layer's mean shift is negative from the blank and positive from the stack with no layer, so the calculation doesn't show which way it moves a threshold.", "threshold_shift_of_all_cells_V": {"mean": -0.152, "standard_error": 0.068, "cells": 128, "mean_from_the_stack_with_no_layer": 0.113}, "r2SCAN": {"vacuum_step_hafnia_less_silica_eV": -1.199, "slab_gap_eV": 4.178, "highest_filled_state_shares": {"O": 0.96, "Si": 0.0, "Hf": 0.04, "Zr": 0.0, "Ga": 0.0}, "lowest_empty_state_shares": {"O": 0.36, "Si": 0.0, "Hf": 0.25, "Zr": 0.36, "Ga": 0.02}, "threshold_shift_V": 0.223, "largest_force_left_eV_per_angstrom": 0.101, "dopants": {"Ga": {"effective_coordination_number": 4.18, "oxygen_bond_angstrom": 1.904, "share_of_its_oxygens_on_Si": 0.11, "share_of_its_oxygens_on_Hf": 0.56}, "Zr": {"effective_coordination_number": 5.23, "oxygen_bond_angstrom": 2.07, "share_of_its_oxygens_on_Si": 0.17, "share_of_its_oxygens_on_Hf": 0.61}}, "Si_O_Si_bridges": 46, "oxygens_on_one_Si": 4, "O_O_bonds": 0}, "structure_from_the_learned_potentials": {"cell_angstrom": [10.5, 10.5, 29.0], "elements": "O O O O O O Si O Si Si Si O O O O O Si Si Si O O O O O O Si Si Si O O O Si O O O O Si O O O O Si O O O O Si Si O O Si Si O O Si O O O O O Si Si Si Si O O O Si O O O Si O O Hf O O Hf O Hf O O O Hf O Hf O O O O Hf O Hf Hf Hf Hf O O O O O O Hf O O O Hf O Hf O O O O Hf O O Hf Hf O O O Hf O O Hf O Hf O O O Hf Hf O O O Hf Hf O O O O Hf O O O Zr O O Zr Ga Zr O Ga O Zr O O O O O O Zr O O O Zr O", "tags": "10111001101101000101001001100010000101111001000010001111001111100101010121112212222122111221211121121122211112112222121221122112211122122111222111111111111111111111111", "positions_angstrom": [[7.981, 2.802, 9.67], [5.072, 6.774, 6.465], [5.437, 5.785, 9.964], [8.246, 4.146, 11.878], [1.26, 8.325, 11.89], [7.881, 7.636, 6.128], [1.552, 8.604, 6.47], [6.515, 7.937, 10.872], [3.86, 5.645, 9.792], [4.148, 9.952, 6.303], [8.307, 0.184, 11.792], [3.277, 7.077, 10.351], [2.979, 3.093, 6.372], [4.326, 1.517, 12.74], [3.766, 5.393, 8.195], [9.77, 1.144, 8.56], [4.413, 2.364, 6.604], [6.035, 8.649, 12.242], [8.202, 1.289, 8.963], [3.113, 4.433, 10.605], [1.189, 4.68, 7.954], [5.832, 3.13, 6.296], [2.108, 0.19, 12.122], [2.469, 7.542, 7.335], [9.342, 5.638, 5.407], [1.85, 7.038, 11.152], [3.722, 0.318, 11.846], [9.357, 4.074, 5.853], [6.7, 7.83, 8.319], [0.802, 9.751, 7.334], [0.857, 6.655, 9.939], [0.252, 5.694, 8.815], [4.373, 0.968, 5.755], [9.897, 6.681, 7.814], [2.63, 5.498, 5.872], [7.83, 5.75, 9.786], [3.447, 0.871, 8.757], [8.153, 1.624, 12.481], [0.75, 9.893, 9.917], [6.272, 3.174, 13.524], [9.951, 4.786, 16.405], [7.42, 2.819, 6.576], [1.883, 1.278, 8.574], [1.378, 3.58, 12.792], [0.444, 3.66, 5.765], [4.423, 2.023, 8.192], [1.805, 4.212, 6.497], [0.62, 0.262, 8.573], [7.258, 9.7, 12.538], [3.784, 10.035, 7.895], [9.432, 7.019, 6.274], [6.34, 7.835, 6.742], [4.612, 9.482, 12.17], [9.965, 4.568, 9.728], [6.634, 6.843, 9.691], [2.08, 5.991, 12.361], [8.34, 2.939, 5.167], [7.462, 1.465, 7.509], [3.94, 4.145, 13.036], [3.872, 0.637, 10.281], [4.685, 2.834, 13.635], [8.458, 4.28, 10.233], [2.596, 4.459, 12.188], [3.541, 6.37, 6.92], [8.438, 3.956, 7.251], [7.903, 0.238, 10.169], [2.795, 9.296, 5.597], [7.821, 3.088, 13.062], [5.598, 9.187, 6.178], [9.861, 10.232, 12.041], [0.24, 7.899, 5.731], [0.848, 9.835, 11.525], [7.835, 3.1, 21.814], [9.136, 4.853, 20.136], [2.429, 6.546, 19.707], [0.848, 10.4, 18.222], [7.834, 10.101, 21.815], [3.996, 1.346, 22.312], [8.929, 3.28, 18.014], [1.331, 6.596, 23.407], [7.878, 1.348, 23.772], [10.363, 6.598, 22.013], [10.362, 3.097, 22.015], [7.856, 3.092, 19.692], [2.626, 4.846, 23.783], [1.331, 3.096, 23.407], [1.265, 8.267, 19.772], [2.825, 7.864, 15.355], [8.851, 1.32, 20.212], [7.878, 4.848, 23.77], [6.586, 3.095, 23.401], [3.81, 8.389, 20.167], [9.248, 4.847, 22.299], [2.694, 3.253, 19.67], [5.293, 4.971, 18.179], [7.485, 10.272, 19.748], [0.185, 1.346, 23.828], [3.87, 6.557, 18.215], [6.638, 4.822, 19.674], [5.439, 1.345, 23.833], [6.544, 8.363, 19.974], [3.673, 0.96, 17.219], [1.332, 10.095, 23.408], [0.184, 4.847, 23.829], [2.585, 6.599, 21.826], [3.265, 9.094, 17.897], [7.543, 9.919, 16.34], [1.337, 4.84, 20.025], [5.495, 1.706, 17.506], [10.361, 10.096, 22.016], [4.764, 5.629, 16.1], [3.275, 1.308, 20.068], [5.109, 10.096, 22.02], [6.585, 6.595, 23.401], [2.626, 1.349, 23.784], [5.438, 8.345, 23.832], [5.162, 8.3, 18.495], [9.248, 1.346, 22.3], [6.489, 3.546, 17.196], [2.583, 3.1, 21.824], [7.836, 6.6, 21.814], [7.789, 6.654, 19.662], [3.907, 4.88, 20.111], [2.626, 8.348, 23.781], [3.998, 8.346, 22.31], [8.548, 9.763, 18.119], [10.235, 8.591, 18.455], [5.438, 4.846, 23.832], [7.878, 8.347, 23.769], [3.994, 3.357, 17.985], [2.435, 9.993, 19.536], [10.455, 4.688, 18.447], [0.184, 8.345, 23.829], [5.109, 3.096, 22.02], [7.611, 5.594, 15.628], [6.585, 10.095, 23.402], [9.249, 8.346, 22.299], [1.405, 6.168, 17.872], [6.427, 1.702, 19.383], [9.04, 8.353, 20.189], [5.11, 6.595, 22.018], [3.996, 4.846, 22.311], [2.583, 10.102, 21.825], [0.01, 8.312, 16.516], [6.388, 0.966, 15.937], [6.148, 6.942, 15.294], [9.144, 0.278, 15.705], [1.968, 0.302, 15.485], [9.44, 6.765, 15.805], [8.151, 3.904, 16.288], [3.476, 9.629, 16.011], [10.381, 6.038, 14.251], [0.304, 0.482, 16.265], [0.596, 2.346, 15.682], [0.314, 4.093, 14.481], [9.258, 6.633, 18.196], [1.382, 3.098, 18.157], [8.712, 3.381, 14.433], [6.029, 10.149, 18.192], [6.452, 6.756, 18.002], [5.393, 8.632, 16.267], [2.802, 6.187, 16.327], [5.872, 7.568, 13.434], [2.109, 4.466, 15.548], [7.874, 8.127, 15.459], [2.501, 2.478, 16.335], [4.16, 2.559, 15.135]]}, "structure_after_r2SCAN": {"cell_angstrom": [10.5, 10.5, 29.0], "elements": "O O O O O O Si O Si Si Si O O O O O Si Si Si O O O O O O Si Si Si O O O Si O O O O Si O O O O Si O O O O Si Si O O Si Si O O Si O O O O O Si Si Si Si O O O Si O O O Si O O Hf O O Hf O Hf O O O Hf O Hf O O O O Hf O Hf Hf Hf Hf O O O O O O Hf O O O Hf O Hf O O O O Hf O O Hf Hf O O O Hf O O Hf O Hf O O O Hf Hf O O O Hf Hf O O O O Hf O O O Zr O O Zr Ga Zr O Ga O Zr O O O O O O Zr O O O Zr O", "tags": "10111001101101000101001001100010000101111001000010001111001111100101010121112212222122111221211121121122211112112222121221122112211122122111222111111111111111111111111", "positions_angstrom": [[7.961, 2.796, 9.638], [5.072, 6.774, 6.465], [5.446, 5.853, 9.998], [8.236, 4.194, 11.776], [1.246, 8.281, 11.9], [7.881, 7.636, 6.128], [1.552, 8.604, 6.47], [6.65, 8.008, 10.783], [3.881, 5.686, 9.771], [4.148, 9.952, 6.303], [8.309, 0.171, 11.748], [3.26, 7.105, 10.31], [2.979, 3.093, 6.372], [4.328, 1.347, 12.834], [3.766, 5.393, 8.195], [9.77, 1.144, 8.56], [4.413, 2.364, 6.604], [6.05, 8.661, 12.122], [8.202, 1.289, 8.963], [3.145, 4.431, 10.498], [1.189, 4.68, 7.954], [5.832, 3.13, 6.296], [2.102, 0.14, 12.07], [2.469, 7.542, 7.335], [9.342, 5.638, 5.407], [1.864, 7.01, 11.158], [3.709, 0.267, 11.809], [9.357, 4.074, 5.853], [6.7, 7.83, 8.319], [0.802, 9.751, 7.334], [0.844, 6.617, 9.972], [0.252, 5.694, 8.815], [4.373, 0.968, 5.755], [9.897, 6.681, 7.814], [2.63, 5.498, 5.872], [7.828, 5.732, 9.674], [3.447, 0.871, 8.757], [8.222, 1.654, 12.334], [0.751, 9.858, 9.896], [6.276, 3.138, 13.333], [10.084, 5.015, 16.0], [7.42, 2.819, 6.576], [1.883, 1.278, 8.574], [1.321, 3.55, 12.488], [0.444, 3.66, 5.765], [4.423, 2.023, 8.192], [1.805, 4.212, 6.497], [0.62, 0.262, 8.573], [7.201, 9.767, 12.524], [3.784, 10.035, 7.895], [9.432, 7.019, 6.274], [6.34, 7.835, 6.742], [4.592, 9.418, 12.051], [9.966, 4.542, 9.683], [6.669, 6.855, 9.662], [2.207, 5.951, 12.341], [8.34, 2.939, 5.167], [7.462, 1.465, 7.509], [3.913, 3.974, 12.904], [3.893, 0.69, 10.28], [4.725, 2.754, 13.566], [8.453, 4.283, 10.147], [2.616, 4.392, 12.05], [3.541, 6.37, 6.92], [8.438, 3.956, 7.251], [7.9, 0.208, 10.134], [2.795, 9.296, 5.597], [7.822, 3.095, 12.905], [5.598, 9.187, 6.178], [9.838, 10.162, 12.013], [0.24, 7.899, 5.731], [0.832, 9.782, 11.501], [7.896, 3.4, 21.301], [9.188, 5.146, 19.637], [2.479, 6.902, 19.186], [0.881, 10.693, 17.664], [7.895, 10.401, 21.302], [4.057, 1.646, 21.798], [9.034, 3.518, 17.592], [1.392, 6.895, 22.893], [7.94, 1.648, 23.258], [10.424, 6.897, 21.499], [10.423, 3.397, 21.501], [7.842, 3.338, 19.185], [2.687, 5.146, 23.269], [1.392, 3.395, 22.894], [1.349, 8.607, 19.214], [2.898, 7.947, 14.822], [8.882, 1.597, 19.697], [7.939, 5.147, 23.256], [6.646, 3.394, 22.888], [3.882, 8.701, 19.625], [9.309, 5.146, 21.786], [2.746, 3.54, 19.235], [5.305, 5.151, 17.808], [7.507, 10.547, 19.248], [0.246, 1.646, 23.314], [3.928, 6.748, 17.72], [6.696, 5.116, 19.252], [5.5, 1.645, 23.319], [6.613, 8.588, 19.446], [3.551, 1.014, 17.065], [1.392, 10.394, 22.894], [0.245, 5.147, 23.315], [2.646, 6.899, 21.312], [3.23, 9.118, 17.315], [7.6, 10.122, 15.804], [1.416, 5.184, 19.549], [5.427, 1.865, 17.046], [10.422, 10.395, 21.502], [4.813, 5.685, 15.699], [3.358, 1.617, 19.623], [5.17, 10.395, 21.506], [6.646, 6.894, 22.887], [2.687, 1.649, 23.27], [5.499, 8.644, 23.319], [5.21, 8.515, 17.987], [9.31, 1.646, 21.786], [6.565, 3.69, 16.917], [2.644, 3.4, 21.311], [7.897, 6.899, 21.301], [7.854, 6.921, 19.159], [3.988, 5.154, 19.623], [2.687, 8.648, 23.268], [4.059, 8.645, 21.796], [8.572, 10.074, 17.587], [10.285, 8.906, 17.967], [5.499, 5.145, 23.319], [7.938, 8.647, 23.256], [4.018, 3.541, 17.585], [2.574, 10.352, 18.844], [10.526, 4.963, 18.024], [0.245, 8.644, 23.316], [5.17, 3.395, 21.506], [7.74, 5.732, 15.302], [6.646, 10.394, 22.888], [9.31, 8.645, 21.786], [1.462, 6.434, 17.348], [6.441, 1.924, 18.93], [9.101, 8.653, 19.67], [5.171, 6.894, 21.504], [4.057, 5.145, 21.798], [2.644, 10.402, 21.312], [0.077, 8.652, 15.993], [6.391, 1.139, 15.5], [6.24, 7.023, 15.072], [9.157, 0.409, 15.019], [2.047, 0.484, 15.044], [9.55, 6.983, 15.376], [8.206, 4.065, 15.975], [3.496, 9.699, 15.474], [10.351, 6.146, 13.791], [0.302, 0.512, 15.69], [0.553, 2.437, 15.328], [0.292, 4.212, 14.138], [9.342, 6.932, 17.698], [1.393, 3.32, 17.776], [8.721, 3.434, 14.233], [5.986, 10.387, 17.761], [6.491, 6.952, 17.48], [5.449, 8.853, 15.807], [2.863, 6.28, 15.84], [5.874, 7.496, 13.204], [2.141, 4.515, 15.15], [7.938, 8.252, 15.081], [2.399, 2.564, 16.06], [4.28, 2.606, 15.113]]}, "run_times": ["melt and quench of 2 cells with the learned potential PET-MAD, 64 runs (167 atoms): 3,161 to 8,061 s each on 4 vCPUs (AMD EPYC).", "r²SCAN relaxation, 128 runs (167 atoms): 102 to 1,540 s each on 16 vCPUs (AMD EPYC, Intel Xeon).", "HSE06 single point, 4 runs (167 atoms): 429 to 644 s each on 16 vCPUs (AMD EPYC)."]}